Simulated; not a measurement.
{"material": "amorphous SiO₂/largely crystalline HfO₂ with an oxide layer of 75% Sc and 25% C", "family": "dipole layers between amorphous silica and largely crystalline hafnia", "design": {"dopant": "Sc", "codopant": "C", "share": 25}, "added_cations_1e14_per_cm2": {"C": 1.81, "Sc": 5.44}, "method": "Learned potentials made this structure. NEP89 quenched the two films, and PET-MAD relaxed them, and then, with every mass set to 25 u, melted the middle of the stack at 5000 K, held it at 3200 K for 4.5 ps, cooled it to 1400 K in 9 ps and then to 100 K, and relaxed it. r²SCAN at 500 eV (PAW, Γ point, dipole correction) then relaxed it for up to 12 steps, towards 0.12 eV/Å. Atoms tagged 0 stayed where the potentials put them, and those tagged 2 moved as one body. The undoped stacks' and crystalline oxides' values were calculated beforehand in the DFT code, with the same PAW files. A threshold shift is the vacuum step of a blank, which is the same stack with a layer of HfO₂, less this stack's. In trials with C alone, no chain of bonds joined the silica to the hafnia in 12 of 16 cells. The shift of such a cell is that of two separate faces with the oxide between them, and not of a bonded gate stack. About half of the carbon was free CO₂.", "check_against_measurements": "This method missed its check: for six elements, differences between mean shifts were 0.32 V off, where 0.25 was allowed and predicting no change gives 0.44. That supports a large change's direction, and not its size. The other quantities are unchecked. No measured shift was compared for C. Measured with Sc alone, in other stacks: −0.05 V for a whole film of its oxide, with fixed charge taken out (Adachi et al., ECS Transactions 11(4), 157, 2007).", "limits": "There is no silicon channel, gate metal or fixed charge, and the layer was put at the interface by hand. The potentials have no explicit long-range electrostatics. PET-MAD's energies favour large dipoles more than r²SCAN's do, so it probably exaggerates differences between layers. The slab's free faces can set its gap. The melt's height is fixed by an assumed volume for each oxide, which the added thickness mostly repeats.", "note": "This is one small glass. Its step scatters from glass to glass by 0.6 to 1.2 V, depending on the layer, so only the mean of many is a prediction. A state's shares are as the DFT code divides it among the atoms, and another division would give other shares.", "zero_of_the_shifts": "The blank only adds HfO₂ to HfO₂, which should shift nothing, yet its vacuum step lies 0.26 ± 0.05 V from that of the stack with no layer, for an unknown cause. So the zero of these shifts is unsure by about that much, and those from the blank were mostly more negative than the measured ones. This layer's mean shift is negative from the blank and positive from the stack with no layer, so the calculation doesn't show which way it moves a threshold.", "threshold_shift_of_all_cells_V": {"mean": -0.112, "standard_error": 0.085, "cells": 128, "mean_from_the_stack_with_no_layer": 0.152}, "r2SCAN": {"vacuum_step_hafnia_less_silica_eV": -1.484, "slab_gap_eV": 4.25, "highest_filled_state_shares": {"O": 0.95, "Si": 0.0, "Hf": 0.05, "Sc": 0.0, "C": 0.0}, "lowest_empty_state_shares": {"O": 0.4, "Si": 0.0, "Hf": 0.59, "Sc": 0.01, "C": 0.0}, "threshold_shift_V": -0.041, "largest_force_left_eV_per_angstrom": 0.419, "dopants": {"C": {"effective_coordination_number": 2.97, "oxygen_bond_angstrom": 1.279, "share_of_its_oxygens_on_Si": 0.17, "share_of_its_oxygens_on_Hf": 0.5}, "Sc": {"effective_coordination_number": 4.87, "oxygen_bond_angstrom": 2.081, "share_of_its_oxygens_on_Si": 0.32, "share_of_its_oxygens_on_Hf": 0.47}}, "Si_O_Si_bridges": 44, "oxygens_on_one_Si": 8, "O_O_bonds": 0}, "structure_from_the_learned_potentials": {"cell_angstrom": [10.5, 10.5, 29.0], "elements": "O Si Si O O O Si O O O O Si O Si Si O Si Si O O O Si Si O O O O O O O O O Si O O O Si Si O O O Si O O O O Si O Si O Si O O O O Si O O Si Si O O Si Si O O Si O Si O O O Hf O O Hf O O Hf O O O Hf Hf Hf O O Hf O O Hf O O Hf O O O Hf O O O O O O Hf Hf O O O O O O O O O O O Hf Hf O O O O O O Hf Hf O O Hf O O Hf Hf Hf O O O O Hf O Hf Hf Hf Sc O O O C C Sc O Sc O O O O O O Sc O Sc O O Sc", "tags": "110111100111101011111011101101111001010000000011000001100111110010010000122122112221122122111222111111122111211212221221112122122211222221111221111111111111111111111", "positions_angstrom": [[1.36, 2.455, 9.577], [2.02, 8.157, 9.367], [0.545, 3.571, 8.818], [1.282, 1.79, 12.294], [10.404, 4.495, 10.028], [7.533, 2.145, 11.86], [4.296, 3.138, 12.464], [4.433, 6.752, 5.231], [5.133, 9.379, 5.727], [7.316, 9.462, 9.482], [4.863, 5.519, 9.465], [9.432, 5.526, 10.842], [7.249, 10.123, 12.832], [8.955, 9.348, 6.868], [4.056, 0.23, 13.746], [5.259, 4.156, 5.287], [0.629, 7.8, 12.152], [6.718, 9.52, 14.274], [9.884, 6.217, 15.151], [5.196, 0.269, 10.471], [8.374, 4.698, 11.814], [8.358, 6.497, 8.121], [3.785, 10.058, 10.828], [5.715, 3.868, 12.233], [3.413, 2.943, 11.136], [4.256, 7.725, 7.668], [8.78, 6.471, 9.68], [10.116, 6.542, 11.886], [6.817, 6.023, 8.045], [4.393, 1.758, 13.289], [6.36, 7.935, 14.352], [5.324, 10.283, 14.636], [6.24, 0.199, 9.267], [9.848, 2.943, 7.844], [9.446, 10.3, 8.082], [2.674, 0.087, 14.601], [4.066, 5.213, 5.665], [2.092, 1.979, 10.933], [5.896, 3.523, 7.697], [5.955, 1.586, 5.772], [10.474, 4.151, 5.554], [6.244, 3.152, 6.151], [1.408, 8.662, 7.905], [2.59, 8.597, 5.664], [10.284, 9.016, 5.942], [8.441, 7.936, 7.441], [7.159, 3.662, 11.478], [9.134, 0.28, 10.966], [6.064, 0.06, 6.385], [7.864, 3.404, 5.965], [1.165, 8.214, 6.372], [2.559, 4.74, 5.217], [1.379, 4.453, 7.721], [7.463, 1.303, 9.187], [2.584, 0.528, 10.452], [1.242, 4.994, 6.169], [0.971, 6.608, 6.2], [2.446, 6.595, 9.172], [8.29, 0.789, 12.325], [8.559, 0.08, 9.442], [3.846, 9.792, 12.427], [6.939, 3.978, 9.916], [9.262, 3.897, 6.629], [3.867, 6.323, 8.458], [3.448, 8.784, 9.907], [5.434, 0.229, 7.885], [4.122, 8.143, 6.07], [1.016, 8.301, 10.625], [6.134, 4.733, 8.759], [9.126, 5.378, 7.271], [7.634, 10.082, 6.228], [3.843, 5.244, 7.264], [3.889, 2.208, 18.32], [5.614, 7.73, 21.966], [5.613, 10.453, 21.772], [0.429, 2.303, 18.19], [9.113, 7.729, 21.964], [7.365, 5.243, 23.727], [0.465, 7.594, 18.459], [7.389, 3.911, 19.341], [9.116, 10.452, 21.773], [0.363, 2.802, 23.777], [9.114, 3.95, 23.354], [9.067, 4.878, 19.753], [5.682, 6.647, 15.759], [3.863, 5.244, 23.727], [9.112, 2.478, 21.964], [3.915, 7.61, 18.404], [3.863, 8.052, 23.779], [7.363, 2.802, 23.783], [9.083, 10.368, 19.619], [0.416, 1.143, 20.034], [0.216, 3.768, 19.584], [9.115, 9.199, 23.356], [0.364, 8.051, 23.779], [0.364, 10.494, 23.73], [2.123, 0.908, 17.888], [2.157, 4.893, 19.552], [7.402, 6.366, 20.113], [7.037, 2.29, 16.112], [0.388, 6.323, 20.118], [7.534, 9.064, 19.803], [0.243, 0.41, 15.614], [0.362, 5.244, 23.727], [2.114, 3.949, 23.354], [7.4, 7.564, 18.445], [4.092, 3.796, 19.591], [2.635, 5.111, 15.226], [7.363, 10.492, 23.73], [3.67, 1.201, 20.108], [2.105, 6.29, 18.151], [9.115, 5.203, 21.77], [2.158, 3.434, 18.052], [2.114, 10.452, 21.772], [5.614, 5.204, 21.771], [5.614, 2.478, 21.967], [7.404, 1.012, 20.163], [5.614, 3.95, 23.354], [7.363, 6.614, 22.254], [9.34, 5.941, 18.073], [5.286, 0.852, 18.1], [9.356, 0.907, 17.904], [2.114, 2.478, 21.965], [5.732, 8.644, 18.18], [3.864, 2.802, 23.78], [3.863, 1.363, 22.255], [5.723, 4.95, 19.666], [7.364, 8.051, 23.781], [2.113, 5.203, 21.771], [2.114, 9.199, 23.355], [7.614, 7.002, 16.442], [0.34, 9.094, 19.805], [0.363, 6.614, 22.253], [5.614, 9.2, 23.356], [0.362, 1.363, 22.254], [2.113, 7.73, 21.963], [3.864, 10.493, 23.731], [9.168, 8.559, 17.858], [5.198, 3.302, 16.936], [2.154, 10.214, 19.693], [3.875, 6.308, 20.071], [7.363, 1.364, 22.256], [3.863, 6.614, 22.253], [5.747, 10.22, 19.616], [8.884, 1.23, 15.89], [3.913, 9.126, 19.866], [7.934, 9.819, 15.365], [0.722, 8.164, 16.194], [6.355, 3.317, 16.376], [3.567, 4.84, 14.43], [8.909, 4.981, 16.31], [9.812, 3.187, 16.676], [0.621, 0.409, 13.545], [3.295, 4.087, 13.405], [9.214, 1.169, 13.61], [5.641, 6.145, 18.033], [2.188, 8.832, 18.104], [0.046, 9.072, 12.992], [4.761, 5.252, 14.566], [1.335, 6.644, 14.95], [6.854, 4.506, 16.055], [9.16, 8.18, 15.784], [4.048, 7.517, 16.337], [1.757, 7.181, 13.151], [1.804, 9.96, 16.323]]}, "structure_after_r2SCAN": {"cell_angstrom": [10.5, 10.5, 29.0], "elements": "O Si Si O O O Si O O O O Si O Si Si O Si Si O O O Si Si O O O O O O O O O Si O O O Si Si O O O Si O O O O Si O Si O Si O O O O Si O O Si Si O O Si Si O O Si O Si O O O Hf O O Hf O O Hf O O O Hf Hf Hf O O Hf O O Hf O O Hf O O O Hf O O O O O O Hf Hf O O O O O O O O O O O Hf Hf O O O O O O Hf Hf O O Hf O O Hf Hf Hf O O O O Hf O Hf Hf Hf Sc O O O C C Sc O Sc O O O O O O Sc O Sc O O Sc", "tags": "110111100111101011111011101101111001010000000011000001100111110010010000122122112221122122111222111111122111211212221221112122122211222221111221111111111111111111111", "positions_angstrom": [[1.44, 2.444, 9.522], [2.06, 8.276, 9.359], [0.545, 3.571, 8.818], [1.238, 2.346, 12.255], [10.456, 4.496, 10.029], [7.741, 2.343, 11.725], [4.518, 3.184, 12.264], [4.433, 6.752, 5.231], [5.133, 9.379, 5.727], [7.284, 9.629, 9.591], [4.86, 5.494, 9.464], [9.576, 5.628, 10.809], [7.419, 10.378, 12.607], [8.955, 9.348, 6.868], [4.439, 0.259, 13.462], [5.259, 4.156, 5.287], [0.818, 7.873, 12.149], [7.025, 9.74, 14.064], [10.603, 6.55, 14.837], [5.078, 0.652, 10.315], [8.468, 4.906, 11.794], [8.358, 6.497, 8.121], [3.846, 10.218, 10.812], [5.859, 4.024, 12.034], [3.519, 3.102, 10.999], [4.256, 7.725, 7.668], [8.898, 6.547, 9.648], [10.386, 6.572, 11.823], [6.817, 6.023, 8.045], [4.787, 1.727, 12.87], [6.69, 8.168, 13.958], [5.611, 10.437, 14.52], [6.236, 0.366, 9.251], [9.848, 2.943, 7.844], [9.446, 10.3, 8.082], [2.967, 0.266, 14.133], [4.066, 5.213, 5.665], [2.137, 2.225, 10.966], [5.896, 3.523, 7.697], [5.955, 1.586, 5.772], [10.474, 4.151, 5.554], [6.244, 3.152, 6.151], [1.408, 8.662, 7.905], [2.59, 8.597, 5.664], [10.284, 9.016, 5.942], [8.441, 7.936, 7.441], [7.327, 3.838, 11.375], [9.319, 0.462, 10.803], [6.064, 0.06, 6.385], [7.864, 3.404, 5.965], [1.165, 8.214, 6.372], [2.559, 4.74, 5.217], [1.379, 4.453, 7.721], [7.492, 1.419, 9.079], [2.535, 0.634, 11.064], [1.242, 4.994, 6.169], [0.971, 6.608, 6.2], [2.527, 6.709, 9.273], [8.495, 0.996, 12.146], [8.563, 0.186, 9.387], [4.34, 9.666, 12.252], [7.141, 4.082, 9.806], [9.262, 3.897, 6.629], [3.867, 6.323, 8.458], [3.414, 9.123, 9.732], [5.434, 0.229, 7.885], [4.122, 8.143, 6.07], [1.09, 8.488, 10.636], [6.134, 4.733, 8.759], [9.126, 5.378, 7.271], [7.634, 10.082, 6.228], [3.843, 5.244, 7.264], [4.394, 2.591, 17.778], [6.148, 8.12, 21.419], [6.147, 10.843, 21.225], [0.914, 2.697, 17.697], [9.648, 8.12, 21.417], [7.9, 5.634, 23.18], [0.932, 7.984, 17.962], [7.885, 4.289, 18.783], [9.65, 10.843, 21.226], [0.897, 3.193, 23.23], [9.648, 4.341, 22.807], [9.554, 5.253, 19.221], [6.107, 6.826, 15.299], [4.397, 5.634, 23.18], [9.646, 2.869, 21.417], [4.424, 7.996, 17.866], [4.397, 8.442, 23.232], [7.897, 3.192, 23.235], [9.588, 10.691, 19.102], [0.954, 1.532, 19.514], [0.712, 4.163, 19.072], [9.649, 9.59, 22.809], [0.898, 8.442, 23.232], [0.899, 10.885, 23.182], [2.624, 1.297, 17.367], [2.647, 5.287, 19.002], [7.912, 6.758, 19.554], [7.449, 2.612, 15.513], [0.926, 6.698, 19.595], [8.015, 9.422, 19.23], [0.616, 0.707, 15.181], [0.897, 5.635, 23.18], [2.648, 4.34, 22.807], [7.933, 7.934, 17.834], [4.636, 4.186, 19.015], [3.049, 5.184, 15.092], [7.898, 10.883, 23.182], [4.196, 1.596, 19.566], [2.542, 6.644, 17.565], [9.65, 5.594, 21.223], [2.65, 3.805, 17.567], [2.649, 10.843, 21.225], [6.148, 5.594, 21.224], [6.148, 2.869, 21.42], [7.925, 1.378, 19.622], [6.148, 4.341, 22.807], [7.897, 7.005, 21.706], [9.82, 6.348, 17.589], [5.804, 1.246, 17.554], [9.862, 1.262, 17.432], [2.648, 2.868, 21.417], [6.223, 8.997, 17.574], [4.398, 3.193, 23.233], [4.398, 1.754, 21.708], [6.244, 5.341, 19.131], [7.898, 8.442, 23.234], [2.647, 5.594, 21.224], [2.648, 9.59, 22.808], [8.157, 7.262, 15.849], [0.865, 9.482, 19.306], [0.897, 7.004, 21.706], [6.149, 9.59, 22.809], [0.896, 1.754, 21.707], [2.647, 8.12, 21.416], [4.398, 10.884, 23.183], [9.678, 8.941, 17.348], [5.621, 3.665, 16.305], [2.683, 10.609, 19.176], [4.379, 6.698, 19.503], [7.897, 1.754, 21.708], [4.397, 7.005, 21.706], [6.268, 10.594, 19.055], [9.244, 1.513, 15.498], [4.458, 9.516, 19.337], [8.278, 10.058, 15.073], [1.228, 8.564, 15.806], [6.788, 3.652, 15.764], [3.923, 4.913, 14.24], [9.411, 5.385, 15.804], [10.225, 3.563, 16.266], [0.918, 0.623, 13.176], [3.629, 3.946, 13.423], [9.492, 1.332, 13.356], [6.153, 6.498, 17.464], [2.713, 9.202, 17.636], [0.11, 9.05, 13.081], [5.038, 5.512, 14.121], [2.125, 6.989, 14.87], [7.31, 4.824, 15.446], [9.778, 8.499, 15.111], [4.384, 7.696, 15.802], [2.134, 7.407, 12.967], [2.212, 10.344, 15.92]]}, "run_times": ["melt and quench of 2 cells with the learned potential PET-MAD, 64 runs (165 atoms): 2,082 to 5,912 s each on 4 vCPUs (AMD EPYC, Intel Xeon).", "r²SCAN relaxation, 128 runs (165 atoms): 123 to 1,053 s each on 16 vCPUs (AMD EPYC, Intel Xeon).", "HSE06 single point, 4 runs (165 atoms): 531 to 640 s each on 16 vCPUs (AMD EPYC, Intel Xeon)."]}